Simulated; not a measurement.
{"formula": "Na2O2·8H2O", "space_group": "C2/c", "property": "band gap", "method": {"name": "HSE06, without phonons or spin–orbit coupling, but for the values that name the coupling", "program": "dft"}, "notes": ["HSE06's band edges were sought on its k-mesh, at points where the ground state's bands lie at or near their edges, and where its own levels pointed to a narrower gap. So a place that symmetry doesn't fix is usually taken from those bands, and is only rough.", "Coordinates of k are in the reciprocal axes of the conventional cell."], "structure": {"cell": {"a": 14.143, "b": 6.391, "c": 11.007, "beta": 118.23}, "sites": [["Na", "8f", 0.2014, 0.0057, 0.432], ["O", "8f", 0.0192, 0.4772, 0.6983], ["O", "8f", 0.0419, 0.1623, 0.4164], ["O", "8f", 0.1118, 0.1264, 0.7043], ["O", "8f", 0.1449, 0.3035, 0.014], ["O", "8f", 0.2128, 0.3404, 0.3438], ["H", "8f", 0.0215, 0.3075, 0.3753], ["H", "8f", 0.0688, 0.174, 0.5157], ["H", "8f", 0.0542, 0.0202, 0.6655], ["H", "8f", 0.0766, 0.2616, 0.7087], ["H", "8f", 0.081, 0.3689, 0.9347], ["H", "8f", 0.1195, 0.2583, 0.0771], ["H", "8f", 0.1441, 0.4136, 0.2855], ["H", "8f", 0.2375, 0.1307, 0.6923]], "relaxed_in": "r²SCAN+rVV10", "starting_structure": "a measured one from the Crystallography Open Database"}, "values": {"band_gap_eV": 5.61, "gap_type": "indirect, but nearly direct", "valence_top_at": "near k = (0.64, 0, −0.58)", "conduction_bottom_at": "Γ", "least_direct_gap_eV": 5.63, "least_direct_gap_at": "Γ", "band_gap_with_spin_orbit_eV": 5.61}, "ground_state": {"method": "r²SCAN+rVV10", "program": "dft", "energy_above_hull_meV_per_atom": 16, "band_gap_eV": 4.31, "magnetic_order": "none"}, "notes_on_the_results": {"notes": ["Spin–orbit coupling doesn't change the gap in r²SCAN on this structure, and so is taken not to change HSE06's.", "The remaining notes are on the crystal's structure and ground state.", "Its volume ends 7% smaller than in the measured structure from which it began. The calculation leaves out thermal and zero-point expansion."], "on_the_method": {"known_error": "In our tests on crystals other than halides to which it gave 4 to 6 eV, HSE06 missed 14 measured band gaps by 0.4 eV on average, nearly always too narrow, and 28 edges of absorption by as much, either way."}}, "run_times": {"this_property": ["HSE06 single point with band energies (56 atoms, 12 k-points, bands at 6 k-points): 56 s on 16 vCPUs (AMD EPYC).", "r²SCAN single point, 2 runs (56 atoms): 6 s (24 k-points) and 15 s (100 k-points) on 16 vCPUs (AMD EPYC).", "r²SCAN single point with band energies, 2 runs (56 atoms, 24 k-points): 10 s (bands at 38 k-points) and 15 s (bands at 79 k-points) on 16 vCPUs (AMD EPYC).", "r²SCAN+SOC single point with band energies (56 atoms, 24 k-points, with a search for the band edges over many further k-points): 20 s on 16 vCPUs (AMD EPYC).", "Together these used 33 vCPU-minutes.", "Of these, the runs added for a study of the band edges with spin–orbit coupling (methods run: r²SCAN, r²SCAN+SOC) used 18 vCPU-minutes.", "A calculation may also rest on runs that weren't added for it."]}}